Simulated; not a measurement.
{"formula": "AgFe2Mo3O12", "space_group": "P-1", "property": "surface energy and band edges", "of": {"face": "(0 1 0)", "termination": "O, with O at 0.45 Å and AgO at 0.56 Å beneath it as cut"}, "method": {"name": "r²SCAN+U (U = 2.5 eV on Fe and 2.7 eV on Mo) on a slab", "program": "dft", "known_error": "Magnets with a gap are untested, and on ten faces of other crystals ionisation energies were on average 0.8 eV too low in r²SCAN and 0.4 eV off in HSE06, and up to 1.7 and 1.1 too low. No slab in those tests had a U."}, "notes": ["Those differ slightly, which adds to the error of any difference between the runs, and can by itself fail a check.", "The slab was started in the crystal's magnetic order, and no other was tried at the face.", "The moments are sizes, for each element's outermost atoms, however deep those lie. Each is within a sphere whose radius is about 0.4 of its atom's shortest bond, so a change in that bond at the face changes the value by that alone.", "The cut breaks 5.3 Fe–O (2.04 to 2.14 Å) and 2.7 Ag–O (2.48 Å) bonds per nm², for the two new faces together.", "In the slab's middle, the orbitals that have a U started from the crystal's own filling. Near its faces they went on from a thinner slab's, which had started from that too. The free atoms were slightly shaken. The outer ions' other fillings weren't searched, and one may lie lower.", "The slab is bare and stoichiometric. A learned potential (PET-OMat) chose its cut and starting positions, from which r²SCAN+U relaxed it, with its middle held. A reconstruction may have been missed.", "The remaining notes are on the crystal's structure and ground state.", "In our tests on oxides, the gap in r²SCAN with a U missed measured ones by 0.5 eV on average, and was about as often too wide as too narrow.", "r²SCAN+U can choose the wrong magnetic order, or give one to a crystal that really has none."], "structure": {"cell": {"a": 6.914, "b": 6.946, "c": 10.985, "alpha": 83.5, "beta": 81.46, "gamma": 81.69}, "sites": [["Ag", "2i", 0.0916, 0.352, 0.2831], ["Fe", "2i", 0.2717, 0.2702, 0.6063], ["Fe", "2i", 0.3233, 0.6832, 0.9939], ["Mo", "2i", 0.2063, 0.2197, 0.9523], ["Mo", "2i", 0.2166, 0.7856, 0.3166], ["Mo", "2i", 0.3979, 0.7386, 0.6455], ["O", "2i", 0.0066, 0.717, 0.4193], ["O", "2i", 0.0313, 0.7073, 0.9709], ["O", "2i", 0.1726, 0.0301, 0.2644], ["O", "2i", 0.2026, 0.2367, 0.79], ["O", "2i", 0.2394, 0.5622, 0.6266], ["O", "2i", 0.2503, 0.6413, 0.1901], ["O", "2i", 0.2873, 0.9793, 1.0011], ["O", "2i", 0.2986, 0.9802, 0.5988], ["O", "2i", 0.3493, 0.3197, 0.4217], ["O", "2i", 0.3759, 0.3725, 0.987], ["O", "2i", 0.4045, 0.7267, 0.8026], ["O", "2i", 0.4358, 0.7459, 0.3911]], "relaxed_in": "r²SCAN+U (U = 2.5 eV on Fe and 2.7 eV on Mo)", "starting_structure": "a calculated one from the Materials Project", "slab": {"atoms": 216, "thickness_A": 20.5, "surface_cell": {"a": 12.08, "b": 13.82, "gamma": 64.1}}}, "values": {"surface_energy_J_per_m2": 0.28, "ionisation_energy_eV": 5.55, "electron_affinity_eV": 4.79, "gap_at_face_eV": 0.76, "tensile_surface_stress_averaged_over_directions_N_per_m": 0.2, "outer_atoms_move_out_from_slab_middle_A": {"O": -0.05}, "moment_within_spheres_of_topmost_atoms_μB": {"Fe": 3.42}, "their_moment_within_spheres_in_the_crystal_μB": {"Fe": 3.46}}, "ground_state": {"method": "r²SCAN+U", "program": "dft", "energy_above_hull_meV_per_atom": 19, "magnetic_order": "antiferromagnetic"}, "notes_on_the_results": {"notes": ["HSE06 wasn't run on this slab, and so gives no band edges, but it gives the crystal a gap of 1.19 eV."]}, "run_times": {"this_property": ["The learned potential PET-OMat, first guess at the structure, which DFT may not use (72 atoms): 22 s on 4 vCPUs (AMD EPYC).", "The learned potential PET-OMat, screening and relaxations of candidate slabs, 6 runs: from 12 s (at most 96 atoms) to 14 min (at most 200 atoms, 5 faces) on 16 vCPUs, summing to 37 min.", "r²SCAN+U relaxation in a fixed cell, 5 runs (spin-polarised): from 7.1 min (72 atoms, 8 k-points, cell with vacuum, 7 steps) to 20 min (72 atoms, 50 k-points, 8 steps) on 16 vCPUs (AMD EPYC), summing to 70 min.", "r²SCAN+U relaxation in a fixed cell, 4 runs (spin-polarised): from 9.5 min (72 atoms, 60 k-points, 8 steps) to 62 min (216 atoms, 8 k-points, cell with vacuum, 7 steps) on 32 vCPUs, summing to 1.9 h.", "r²SCAN+U single point, 8 runs (spin-polarised): from 2.6 min (72 atoms, 50 k-points) to 9.7 min (144 atoms, 10 k-points, cell with vacuum) on 16 vCPUs (AMD EPYC), summing to 44 min.", "r²SCAN+U single point, 2 runs (216 atoms, spin-polarised, cell with vacuum): 8.5 min (9 k-points) and 18 min (10 k-points) on 32 vCPUs (AMD EPYC).", "r²SCAN+U single point with band energies, 3 runs (spin-polarised): from 38 s (72 atoms, 12 k-points, bands at 1 k-point) to 18 min (144 atoms, 15 k-points, bands at 17 k-points, cell with vacuum) on 16 vCPUs (AMD EPYC), summing to 20 min.", "r²SCAN+U single point with band energies, 2 runs (216 atoms, spin-polarised, cell with vacuum): 19 min (9 k-points, bands at 14 k-points) and 41 min (10 k-points, bands at 11 k-points) on 32 vCPUs.", "HSE06 single point with band energies (72 atoms, 6 k-points, bands at 2 k-points, spin-polarised): 7.8 min on 32 vCPUs (Intel Xeon).", "PBEsol+U single point, 2 runs (72 atoms, 4 k-points, spin-polarised): 76 to 84 s each on 4 vCPUs.", "PBEsol+U search for the lowest filling of the orbitals (72 atoms, 4 k-points, spin-polarised, light settings): 57 s on one H100 GPU.", "HSE06 single point with band energies (72 atoms, 6 k-points, bands at 2 k-points, spin-polarised): 93 min on 32 vCPUs (AMD EPYC).", "HSE06 single point, with its SCF unconverged, 2 runs (72 atoms, 6 k-points, spin-polarised, cell with vacuum): 20 to 45 min each on 32 vCPUs.", "Together these used 240 vCPU-hours and 57 s of an H100.", "These runs were for 3 cuts of its faces together."]}}